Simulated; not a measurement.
{"formula": "RbCdVF6", "space_group": "Imma", "property": "refractive index and optical absorption", "method": {"name": "r²SCAN+U by independent particles, moved to HSE06's gap, without excitons, local fields, phonons or spin–orbit coupling", "program": "dft", "known_error": "We have no test on magnets, and in our tests on 54 other crystals with direct gaps over 1.2 eV, it missed the refractive index measured below the gap by 3% on average."}, "notes": ["In a magnet one shift for all transitions is crude, and those within an ion's own shell, which colour many such crystals, are missing.", "The onsets share the error of HSE06's gap. In our tests on 44 magnetic insulators of 3d metals, HSE06 missed the measured gap, mostly an edge of absorption, by 0.7 eV on average, and was usually too wide.", "The remaining notes are on the crystal's structure and ground state.", "In our tests on five chlorides and bromides, the gap in r²SCAN with a U was up to 1.5 eV too narrow. We have tested no fluoride, whose gap may be several eV too narrow.", "r²SCAN+U can choose the wrong magnetic order, or give one to a crystal that really has none."], "caution": "The crystal's structure or ground state is in some doubt; see the notes after the results.", "structure": {"cell": {"a": 7.39, "b": 7.436, "c": 10.167}, "sites": [["Rb", "4e", 0, 0.25, 0.6516], ["Cd", "4c", 0.25, 0.25, 0.25], ["V", "4a", 0, 0, 0], ["F", "4e", 0, 0.25, 0.3585], ["F", "4e", 0, 0.25, 1.0642], ["F", "16j", 0.1825, -0.0249, 0.1314]], "relaxed_in": "r²SCAN+U (U = 1 eV on V)", "starting_structure": "a calculated one from the Alexandria database"}, "values": {"refractive_index_at_long_wavelengths": 1.51, "electronic_permittivity": 2.27, "refractive_index_at_589_nm": 1.52, "refractive_index_at_589_nm_by_polarisation": {"along a": 1.53, "along b": 1.49, "along c": 1.53}, "birefringence_at_long_wavelengths": 0.043, "birefringence_at_589_nm": 0.045, "abbe_number": 61, "onset_of_direct_absorption_at_1_per_μm_eV": 4.65, "onset_above_band_gap_eV": 1.03, "onset_of_direct_absorption_at_10_per_μm_eV": 7.35, "direct_absorption_at_589_nm_per_μm": 0, "efficiency_of_an_ideal_solar_cell_0.5_μm_thick_by_direct_absorption_percent": 0.0}, "ground_state": {"method": "r²SCAN+U", "program": "dft", "energy_above_hull_meV_per_atom": 23, "magnetic_order": "antiferromagnetic", "kind_of_order_is_decided_in_this_method": false}, "notes_on_the_results": {"notes": ["Every transition is moved up by 1.74 eV, which makes the least direct gap 3.63 eV, as in HSE06. That is also its band gap.", "The transition across r²SCAN+U's least direct gap is forbidden or nearly so: its Kane energy 2|p|²/m is under 0.01 eV. No transition at that point up to 3.0 eV higher has a mean Kane energy of 1 eV.", "Direct absorption that is under 1 per μm, but can still matter in a thick piece, begins at the least direct gap of 3.63 eV.", "Some polarisation reaches 1 per μm at 4.58 eV, and at 4.76 eV all of them do, a spread of 0.18 eV. By axis, it is first reached at 4.70 eV along a, 4.76 eV along b and 4.58 eV along c.", "Up to 11 eV, the mean ε₂, smoothed by 0.1 eV, has peaks of 0.20 at 5.2 eV, 0.75 at 7.7 eV and 1.9 at 9.6 eV.", "The remaining notes are on the crystal's structure and ground state.", "The crystal's relaxation moved far from the starting structure.", "The magnetic order is undecided, since the lowest states are too close to rank with confidence."]}, "run_times": {"this_property": ["HSE06 single point with band energies (36 atoms, 18 k-points, bands at 6 k-points, spin-polarised): 99 s on 32 vCPUs (Intel Xeon).", "r²SCAN+U single point with independent-particle optics (36 atoms, 64 k-points, 304 bands, k·p interpolation between the k-points, spin-polarised): 3.1 min on 16 vCPUs (Intel Xeon).", "r²SCAN+U single point with independent-particle optics (36 atoms, 64 k-points, 1 k-point for the optics, 73 empty bands, spin-polarised): 4.0 min on 16 vCPUs (Intel Xeon).", "Together these used 2.8 vCPU-hours."]}}